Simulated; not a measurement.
{"material": "amorphous Zr₁O₁.₂₂N₀.₅₂ on Si₃Ge", "family": "amorphous insulators on silicon, germanium and other cubic channels", "design": {"channel": "Si3Ge", "host": "Zr", "guest": null, "share": 0.2, "nitrogen": 0.3}, "what": "one periodic stack of amorphous Zr₁O₁.₂₂N₀.₅₂ and Si₃Ge(001), with two interfaces", "formula": "Zr42Ge24N26O61Si64", "method": "A stack is periodic, with two abrupt interfaces on Si₃Ge(001), and has no native oxide, interlayer, hydrogen or fixed charge. The insulator has just enough extra anions to take the electrons of the faces' cut bonds. The channel is an unstrained, ordered cell of eight atoms, and not a random alloy. The insulator was melted and quenched between the faces by the learned potential PET-MAD, with every mass set to 25 u, under restraints that keep the channel whole, its back bonds free of anions, the anions apart and the film unpolarised. Then r²SCAN relaxed it for up to about eight steps at one k-point, with the channel's inner planes held, and lined up the two sides by the potentials at their atoms. The insulator's edges are medians over 6 cells of the glass alone, which PET-MAD quenched and r²SCAN relaxed. They are from PBE0 with 1/ε∞ of exact exchange, in one snapshot of PET-MAD's zero-point and 300 K vibrations. The channel's edges are HSE06's at r²SCAN's lattice, with the valence edge raised as spin–orbit coupling raises r²SCAN's. The code is our DFT code, but for the channel's lattice and spin–orbit shift and the glass's ε∞, which are VASP's.", "check_against_measurements": {"summary": "This method failed its check, against internal photoemission from one group on 12 channels and photoemission from seven groups on silicon. Between channels, a change in the insulator's conduction edge over the channel's valence edge was 0.68 eV off (root mean square), where 0.5 was allowed and predicting no change gives 0.70. A change of insulator was 0.69 eV off for electrons, against 0.64, and 0.87 for holes, against 0.92. Without silica, both were about twice as far off as predicting no change. Against internal photoemission, the conduction edges of insulators other than silica lay 0.5 eV too low on silicon, on average, and 0.5 eV too high on germanium. Barriers for holes were 0.7 eV too high on average, and Al₂O₃'s and HfO₂'s on silicon 0.9 to 2.3 eV too high. Nine of the alloy channels weren't compared, SiGe among them. The channel's gap, which the barrier for electrons subtracts, is unchecked, as are the density, the permittivity and the bonds.", "properties": {}}, "caveats": ["The potential feels no long-range field, and it sets where the ions near the interface end up, and so the interface's dipole. Melting eight pairs again in r²SCAN moved their mean barriers by up to 0.7 eV, and the standard errors leave that out.", "A stack has a gap if r²SCAN gives it over 0.3 eV at its one k-point. The others are averaged in, and the mean is unsound if they are the majority.", "By our own rule, a cell is partly crystallised if its cations' strongest Bragg peak is over half a perfect crystal's. Glassy ones have 0.15 to 0.4 of it, and some lie between.", "The hybrid's gaps of these glasses can miss those of real films by about 2 eV either way. Silica's is 9.9 eV against a measured 8.9 (Afanas'ev and Stesmans, 2000)."], "against_photoemission": "This very pair wasn't compared. In the check's ZrO₂ on Si, the insulator's conduction edge over the channel's valence edge is 0.57 eV below the median of 3 series of measurements (whose values span 1.0 eV), and the barrier for holes is 0.30 eV above the median of 3 series of measurements (whose values span 0.6 eV). Nitrogen moves the valence edge, and this design may miss by another amount.", "this_stack": {"electron_barrier_ev": null, "hole_barrier_ev": null, "r2scan_gap_at_one_k_point_ev": 1.212}, "mean_of_all_stacks": {"electron_barrier_ev": null, "hole_barrier_ev": null, "percent_with_a_gap": 80.0}, "partly_crystallised": false, "strongest_bragg_peak_of_the_cations": 0.32, "mean_atom_of_the_channel_faces": {"bonds_to_insulator_anions": 2.0, "bonds_to_insulator_cations": 0.0, "bonds_along_the_face": 0.0, "share_with_under_four_bonds": 0.0}, "largest_force_left_ev_angstrom": 0.062, "quench_ps": 13.8, "structure_from_learned_potential": {"lattice_angstrom": [[10.99, 0.0, 0.0], [0.0, 10.99, 0.0], [0.0, 0.0, 31.0]], "sites_fractional": [["Si", 0.0216, 0.0368, 0.4479], ["Si", 0.2315, 0.2394, 0.4461], ["Si", 0.9849, 0.478, 0.4427], ["Si", 0.2822, 0.7778, 0.4502], ["Si", 0.492, 0.98, 0.4458], ["Si", 0.7833, 0.2704, 0.4415], ["Si", 0.5126, 0.5314, 0.4452], ["Si", 0.7277, 0.7342, 0.444], ["Ge", 0.1235, 0.3712, 0.398], ["Si", 0.3808, 0.1291, 0.4048], ["Ge", 0.1245, 0.8762, 0.4072], ["Si", 0.3753, 0.6362, 0.4002], ["Ge", 0.6222, 0.3763, 0.4041], ["Si", 0.8847, 0.129, 0.3978], ["Ge", 0.6226, 0.8723, 0.3978], ["Si", 0.8756, 0.6265, 0.4023], ["Si", 0.0018, 0.2503, 0.3522], ["Ge", 0.2518, 0.0022, 0.358], ["Si", 0.0016, 0.7513, 0.3581], ["Ge", 0.2521, 0.5042, 0.3556], ["Si", 0.5002, 0.25, 0.3573], ["Ge", 0.7522, 0.0021, 0.3549], ["Si", 0.4991, 0.7496, 0.3531], ["Ge", 0.7506, 0.5016, 0.356], ["Si", 0.1236, 0.1264, 0.3102], ["Si", 0.3764, 0.3736, 0.3102], ["Si", 0.1236, 0.6264, 0.3102], ["Si", 0.3764, 0.8736, 0.3102], ["Si", 0.6236, 0.1264, 0.3102], ["Si", 0.8764, 0.3736, 0.3102], ["Si", 0.6236, 0.6264, 0.3102], ["Si", 0.8764, 0.8736, 0.3102], ["Si", 0.9986, 0.0014, 0.2669], ["Si", 0.2514, 0.2486, 0.2669], ["Si", 0.9986, 0.5014, 0.2669], ["Si", 0.2514, 0.7486, 0.2669], ["Si", 0.4986, 0.0014, 0.2669], ["Si", 0.7514, 0.2486, 0.2669], ["Si", 0.4986, 0.5014, 0.2669], ["Si", 0.7514, 0.7486, 0.2669], ["Ge", 0.1236, 0.3736, 0.2226], ["Si", 0.3764, 0.1264, 0.2226], ["Ge", 0.1236, 0.8736, 0.2226], ["Si", 0.3764, 0.6264, 0.2226], ["Ge", 0.6236, 0.3736, 0.2226], ["Si", 0.8764, 0.1264, 0.2226], ["Ge", 0.6236, 0.8736, 0.2226], ["Si", 0.8764, 0.6264, 0.2226], ["Si", 0.9986, 0.2486, 0.1773], ["Ge", 0.2514, 0.0014, 0.1773], ["Si", 0.9986, 0.7486, 0.1773], ["Ge", 0.2514, 0.5014, 0.1773], ["Si", 0.4986, 0.2486, 0.1773], ["Ge", 0.7514, 0.0014, 0.1773], ["Si", 0.4986, 0.7486, 0.1773], ["Ge", 0.7514, 0.5014, 0.1773], ["Si", 0.1236, 0.1264, 0.1329], ["Si", 0.3764, 0.3736, 0.1329], ["Si", 0.1236, 0.6264, 0.1329], ["Si", 0.3764, 0.8736, 0.1329], ["Si", 0.6236, 0.1264, 0.1329], ["Si", 0.8764, 0.3736, 0.1329], ["Si", 0.6236, 0.6264, 0.1329], ["Si", 0.8764, 0.8736, 0.1329], ["Si", 0.9901, 0.0063, 0.0877], ["Si", 0.2466, 0.2514, 0.0902], ["Si", 0.0019, 0.4995, 0.0871], ["Si", 0.2561, 0.7439, 0.0886], ["Si", 0.4977, 0.9988, 0.0898], ["Si", 0.7557, 0.25, 0.0866], ["Si", 0.5085, 0.4963, 0.0887], ["Si", 0.7516, 0.7511, 0.0881], ["Ge", 0.1295, 0.3707, 0.0401], ["Si", 0.3735, 0.1297, 0.0484], ["Ge", 0.1168, 0.8689, 0.0497], ["Si", 0.3931, 0.6237, 0.0442], ["Ge", 0.638, 0.3781, 0.0407], ["Si", 0.8742, 0.1331, 0.0361], ["Ge", 0.6235, 0.8775, 0.0434], ["Si", 0.8815, 0.63, 0.0438], ["Si", 0.0351, 0.2238, 0.9905], ["Ge", 0.2287, 0.0072, 0.006], ["Si", 0.0008, 0.7583, 0.9991], ["Ge", 0.3027, 0.4705, 0.9974], ["Si", 0.4953, 0.2524, 0.0046], ["Ge", 0.7006, 0.039, 0.9935], ["Si", 0.5339, 0.7225, 0.9967], ["Ge", 0.7586, 0.5264, 0.9907], ["Zr", 0.7801, 0.8984, 0.6202], ["O", 0.9563, 0.8709, 0.7963], ["Zr", 0.5893, 0.6651, 0.9066], ["N", 0.2387, 0.1862, 0.7378], ["O", 0.1567, 0.1079, 0.5563], ["Zr", 0.3746, 0.7593, 0.551], ["O", 0.0006, 0.0698, 0.7208], ["Zr", 0.5322, 0.4635, 0.8337], ["N", 0.7535, 0.7193, 0.6091], ["O", 0.4685, 0.8368, 0.8058], ["O", 0.9281, 0.0459, 0.8962], ["Zr", 0.2528, 0.2592, 0.5598], ["N", 0.8697, 0.5663, 0.8137], ["O", 0.6218, 0.4436, 0.7032], ["N", 0.6998, 0.5003, 0.5346], ["Zr", 0.7527, 0.4793, 0.7602], ["O", 0.9835, 0.9093, 0.6133], ["N", 0.34, 0.5889, 0.5708], ["N", 0.9725, 0.13, 0.6354], ["O", 0.6675, 0.3581, 0.8055], ["N", 0.2571, 0.5297, 0.9432], ["N", 0.2674, 0.5072, 0.8192], ["Zr", 0.2753, 0.4472, 0.8817], ["O", 0.1095, 0.3633, 0.7826], ["Zr", 0.1004, 0.8795, 0.8426], ["O", 0.0931, 0.6863, 0.9654], ["O", 0.5765, 0.5019, 0.6212], ["N", 0.7705, 0.7984, 0.4917], ["Zr", 0.6397, 0.066, 0.6949], ["O", 0.7517, 0.0821, 0.7508], ["Zr", 0.7786, 0.3304, 0.5375], ["Zr", 0.0176, 0.2442, 0.7444], ["Zr", 0.5874, 0.9359, 0.8466], ["O", 0.24, 0.7839, 0.8746], ["O", 0.1321, 0.1329, 0.4577], ["O", 0.562, 0.6801, 0.6947], ["Zr", 0.2878, 0.3023, 0.7941], ["O", 0.1597, 0.0411, 0.8655], ["O", 0.0723, 0.5236, 0.4814], ["Zr", 0.5639, 0.3127, 0.6355], ["O", 0.1426, 0.7112, 0.806], ["N", 0.06, 0.4915, 0.8784], ["O", 0.4259, 0.3826, 0.7649], ["O", 0.2634, 0.3104, 0.4916], ["Zr", 0.2949, 0.2351, 0.6761], ["Zr", 0.0477, 0.4965, 0.9428], ["O", 0.205, 0.3028, 0.623], ["N", 0.4643, 0.1579, 0.67], ["O", 0.3508, 0.1348, 0.938], ["O", 0.4941, 0.9594, 0.7256], ["O", 0.1195, 0.5774, 0.646], ["O", 0.4386, 0.4973, 0.4904], ["N", 0.6959, 0.2856, 0.5916], ["O", 0.3606, 0.8731, 0.601], ["N", 0.7907, 0.0011, 0.5647], ["Zr", 0.463, 0.5179, 0.7237], ["O", 0.3867, 0.8831, 0.4637], ["O", 0.968, 0.1539, 0.8076], ["N", 0.5682, 0.5911, 0.7805], ["N", 0.7023, 0.795, 0.8712], ["Zr", 0.0162, 0.1855, 0.872], ["N", 0.4492, 0.9861, 0.8824], ["O", 0.8803, 0.3771, 0.4613], ["Zr", 0.8788, 0.9449, 0.7426], ["O", 0.1918, 0.273, 0.8613], ["Zr", 0.2421, 0.5234, 0.5082], ["Zr", 0.9809, 0.0755, 0.572], ["O", 0.4096, 0.3547, 0.9792], ["O", 0.0799, 0.5948, 0.7389], ["O", 0.2073, 0.9131, 0.7836], ["Zr", 0.8354, 0.9001, 0.9169], ["O", 0.0233, 0.842, 0.7073], ["O", 0.3467, 0.6809, 0.7489], ["O", 0.2694, 0.8949, 0.7005], ["O", 0.9114, 0.846, 0.9717], ["N", 0.6387, 0.63, 0.9718], ["N", 0.4605, 0.7703, 0.9499], ["O", 0.5944, 0.9584, 0.6418], ["N", 0.8613, 0.5077, 0.9426], ["O", 0.6205, 0.631, 0.4555], ["O", 0.7276, 0.8269, 0.7735], ["N", 0.6741, 0.9552, 0.9405], ["O", 0.3684, 0.1284, 0.8076], ["Zr", 0.5116, 0.4888, 0.558], ["N", 0.5686, 0.137, 0.9794], ["Zr", 0.8619, 0.2778, 0.6332], ["Zr", 0.3377, 0.6878, 0.8226], ["O", 0.1185, 0.1053, 0.9813], ["Zr", 0.0722, 0.9903, 0.6637], ["Zr", 0.7222, 0.6805, 0.5433], ["O", 0.9566, 0.7955, 0.8731], ["Zr", 0.7045, 0.5918, 0.6571], ["N", 0.4278, 0.3302, 0.5807], ["Zr", 0.3289, 0.0253, 0.7564], ["Zr", 0.0751, 0.5321, 0.8078], ["Zr", 0.1688, 0.7664, 0.7393], ["Zr", 0.3277, 0.1316, 0.8771], ["O", 0.2775, 0.9088, 0.9625], ["O", 0.851, 0.4677, 0.6423], ["N", 0.2564, 0.7128, 0.4992], ["N", 0.6572, 0.5081, 0.8792], ["Zr", 0.5615, 0.7663, 0.7532], ["O", 0.2403, 0.07, 0.6479], ["O", 0.8228, 0.5956, 0.7117], ["O", 0.787, 0.9343, 0.6859], ["N", 0.4255, 0.605, 0.8741], ["O", 0.4111, 0.3268, 0.8576], ["O", 0.5775, 0.0124, 0.4864], ["Zr", 0.8325, 0.7483, 0.8246], ["Zr", 0.4695, 0.9856, 0.9467], ["Zr", 0.9912, 0.52, 0.6864], ["O", 0.3574, 0.428, 0.6739], ["O", 0.6819, 0.0797, 0.8333], ["Zr", 0.7809, 0.2098, 0.804], ["O", 0.0294, 0.2935, 0.943], ["N", 0.8552, 0.3297, 0.7532], ["Zr", 0.8365, 0.4667, 0.876], ["O", 0.031, 0.3446, 0.6881], ["O", 0.1725, 0.4277, 0.5584], ["O", 0.9478, 0.0208, 0.4934], ["O", 0.5443, 0.7014, 0.5452], ["O", 0.7153, 0.2159, 0.6702], ["Zr", 0.7585, 0.9899, 0.5029], ["Zr", 0.4, 0.9645, 0.6545], ["Zr", 0.2526, 0.4842, 0.6186], ["O", 0.929, 0.2663, 0.5669], ["O", 0.7472, 0.2029, 0.4877], ["O", 0.8577, 0.2886, 0.8629], ["Zr", 0.2813, 0.7292, 0.9354]]}, "structure_after_r2scan": {"lattice_angstrom": [[10.99, 0.0, 0.0], [0.0, 10.99, 0.0], [0.0, 0.0, 31.0]], "sites_fractional": [["Si", 0.0149, 0.0373, 0.4473], ["Si", 0.2241, 0.2375, 0.4449], ["Si", 0.9802, 0.4768, 0.442], ["Si", 0.2784, 0.7743, 0.4495], ["Si", 0.4847, 0.9787, 0.4444], ["Si", 0.779, 0.2699, 0.4389], ["Si", 0.509, 0.5295, 0.4451], ["Si", 0.7222, 0.7308, 0.4433], ["Ge", 0.119, 0.371, 0.3973], ["Si", 0.3764, 0.1299, 0.4047], ["Ge", 0.1188, 0.8743, 0.4083], ["Si", 0.373, 0.6345, 0.3999], ["Ge", 0.6177, 0.3758, 0.4035], ["Si", 0.8827, 0.1295, 0.3965], ["Ge", 0.6188, 0.8718, 0.3976], ["Si", 0.8724, 0.6266, 0.4023], ["Si", 0.0009, 0.2493, 0.3512], ["Ge", 0.2488, 0.0006, 0.3582], ["Si", 0.9994, 0.7501, 0.3577], ["Ge", 0.251, 0.5029, 0.355], ["Si", 0.4976, 0.2484, 0.3566], ["Ge", 0.7505, 0.0007, 0.3544], ["Si", 0.4975, 0.7477, 0.3526], ["Ge", 0.7491, 0.5007, 0.3557], ["Si", 0.1236, 0.1264, 0.3102], ["Si", 0.3764, 0.3736, 0.3102], ["Si", 0.1236, 0.6264, 0.3102], ["Si", 0.3764, 0.8736, 0.3102], ["Si", 0.6236, 0.1264, 0.3102], ["Si", 0.8764, 0.3736, 0.3102], ["Si", 0.6236, 0.6264, 0.3102], ["Si", 0.8764, 0.8736, 0.3102], ["Si", 0.9986, 0.0014, 0.2669], ["Si", 0.2514, 0.2486, 0.2669], ["Si", 0.9986, 0.5014, 0.2669], ["Si", 0.2514, 0.7486, 0.2669], ["Si", 0.4986, 0.0014, 0.2669], ["Si", 0.7514, 0.2486, 0.2669], ["Si", 0.4986, 0.5014, 0.2669], ["Si", 0.7514, 0.7486, 0.2669], ["Ge", 0.1236, 0.3736, 0.2226], ["Si", 0.3764, 0.1264, 0.2226], ["Ge", 0.1236, 0.8736, 0.2226], ["Si", 0.3764, 0.6264, 0.2226], ["Ge", 0.6236, 0.3736, 0.2226], ["Si", 0.8764, 0.1264, 0.2226], ["Ge", 0.6236, 0.8736, 0.2226], ["Si", 0.8764, 0.6264, 0.2226], ["Si", 0.9986, 0.2486, 0.1773], ["Ge", 0.2514, 0.0014, 0.1773], ["Si", 0.9986, 0.7486, 0.1773], ["Ge", 0.2514, 0.5014, 0.1773], ["Si", 0.4986, 0.2486, 0.1773], ["Ge", 0.7514, 0.0014, 0.1773], ["Si", 0.4986, 0.7486, 0.1773], ["Ge", 0.7514, 0.5014, 0.1773], ["Si", 0.1236, 0.1264, 0.1329], ["Si", 0.3764, 0.3736, 0.1329], ["Si", 0.1236, 0.6264, 0.1329], ["Si", 0.3764, 0.8736, 0.1329], ["Si", 0.6236, 0.1264, 0.1329], ["Si", 0.8764, 0.3736, 0.1329], ["Si", 0.6236, 0.6264, 0.1329], ["Si", 0.8764, 0.8736, 0.1329], ["Si", 0.9902, 0.0058, 0.0881], ["Si", 0.2459, 0.2506, 0.0905], ["Si", 0.0021, 0.4991, 0.0873], ["Si", 0.2551, 0.744, 0.0891], ["Si", 0.4973, 0.9982, 0.0903], ["Si", 0.7557, 0.2502, 0.0868], ["Si", 0.5088, 0.4958, 0.0891], ["Si", 0.7514, 0.751, 0.0889], ["Ge", 0.1281, 0.3701, 0.0397], ["Si", 0.372, 0.1279, 0.0492], ["Ge", 0.1164, 0.8683, 0.0501], ["Si", 0.3911, 0.6226, 0.045], ["Ge", 0.6365, 0.377, 0.0408], ["Si", 0.8735, 0.1319, 0.0366], ["Ge", 0.6221, 0.8758, 0.044], ["Si", 0.8808, 0.6302, 0.0448], ["Si", 0.0331, 0.2214, 0.9916], ["Ge", 0.2283, 0.0066, 0.0069], ["Si", 0.9996, 0.7576, 0.0002], ["Ge", 0.3022, 0.4683, 0.9985], ["Si", 0.4927, 0.2496, 0.0054], ["Ge", 0.6991, 0.0383, 0.9959], ["Si", 0.5318, 0.7204, 0.9981], ["Ge", 0.7573, 0.5267, 0.9925], ["Zr", 0.7649, 0.8952, 0.6208], ["O", 0.9513, 0.865, 0.7958], ["Zr", 0.5863, 0.6667, 0.9079], ["N", 0.2354, 0.178, 0.743], ["O", 0.1403, 0.1057, 0.5573], ["Zr", 0.3676, 0.7563, 0.5519], ["O", 0.9894, 0.0713, 0.7206], ["Zr", 0.5316, 0.4627, 0.8342], ["N", 0.7446, 0.7143, 0.6113], ["O", 0.457, 0.8391, 0.8047], ["O", 0.9229, 0.0541, 0.9014], ["Zr", 0.239, 0.2559, 0.5579], ["N", 0.8707, 0.5676, 0.8163], ["O", 0.6226, 0.4508, 0.7095], ["N", 0.6963, 0.5009, 0.536], ["Zr", 0.7548, 0.4791, 0.7599], ["O", 0.973, 0.9057, 0.6104], ["N", 0.3351, 0.5867, 0.572], ["N", 0.9397, 0.1227, 0.6339], ["O", 0.6691, 0.3581, 0.8048], ["N", 0.2554, 0.5285, 0.9449], ["N", 0.2669, 0.5039, 0.8211], ["Zr", 0.2762, 0.4446, 0.8838], ["O", 0.1107, 0.3545, 0.7894], ["Zr", 0.0981, 0.8742, 0.8423], ["O", 0.0914, 0.6853, 0.9665], ["O", 0.5698, 0.4897, 0.6236], ["N", 0.764, 0.7947, 0.4913], ["Zr", 0.6308, 0.0634, 0.6957], ["O", 0.7464, 0.086, 0.7508], ["Zr", 0.7626, 0.3244, 0.5338], ["Zr", 0.0261, 0.2362, 0.7487], ["Zr", 0.5831, 0.9369, 0.8445], ["O", 0.2374, 0.7813, 0.8753], ["O", 0.1259, 0.1316, 0.4586], ["O", 0.5601, 0.6769, 0.6953], ["Zr", 0.2903, 0.2984, 0.7976], ["O", 0.1534, 0.0358, 0.8666], ["O", 0.0689, 0.5215, 0.4806], ["Zr", 0.5318, 0.3004, 0.6316], ["O", 0.143, 0.7072, 0.8065], ["N", 0.06, 0.4889, 0.88], ["O", 0.4232, 0.3805, 0.7662], ["O", 0.2555, 0.3099, 0.4906], ["Zr", 0.2685, 0.2327, 0.6787], ["Zr", 0.0469, 0.4954, 0.944], ["O", 0.1948, 0.2956, 0.6213], ["N", 0.44, 0.1512, 0.6686], ["O", 0.3505, 0.1291, 0.9392], ["O", 0.4976, 0.964, 0.7293], ["O", 0.1141, 0.5629, 0.6487], ["O", 0.4368, 0.493, 0.4908], ["N", 0.6703, 0.2783, 0.5862], ["O", 0.3501, 0.8766, 0.6003], ["N", 0.7753, 0.9866, 0.5629], ["Zr", 0.4569, 0.5161, 0.7252], ["O", 0.3789, 0.8831, 0.4617], ["O", 0.9621, 0.148, 0.809], ["N", 0.555, 0.5958, 0.7834], ["N", 0.6952, 0.7997, 0.8717], ["Zr", 0.0136, 0.186, 0.8752], ["N", 0.4507, 0.98, 0.8839], ["O", 0.8743, 0.376, 0.4604], ["Zr", 0.8722, 0.9449, 0.7437], ["O", 0.1938, 0.2678, 0.8656], ["Zr", 0.2376, 0.5201, 0.5075], ["Zr", 0.9642, 0.0668, 0.5697], ["O", 0.4072, 0.3516, 0.9798], ["O", 0.0761, 0.5892, 0.7405], ["O", 0.1992, 0.9108, 0.7834], ["Zr", 0.833, 0.9029, 0.9186], ["O", 0.0209, 0.8435, 0.7079], ["O", 0.3411, 0.6713, 0.7482], ["O", 0.2815, 0.8827, 0.7034], ["O", 0.9105, 0.8448, 0.9726], ["N", 0.6379, 0.6301, 0.973], ["N", 0.4587, 0.7685, 0.9516], ["O", 0.5852, 0.9547, 0.6434], ["N", 0.8601, 0.5051, 0.9443], ["O", 0.6163, 0.6285, 0.4561], ["O", 0.7189, 0.8267, 0.7747], ["N", 0.6737, 0.9515, 0.944], ["O", 0.3717, 0.1224, 0.8105], ["Zr", 0.5089, 0.4907, 0.5585], ["N", 0.5676, 0.1341, 0.9805], ["Zr", 0.8275, 0.2685, 0.6282], ["Zr", 0.3368, 0.6833, 0.8233], ["O", 0.1181, 0.1041, 0.982], ["Zr", 0.0472, 0.9889, 0.6625], ["Zr", 0.7193, 0.6813, 0.5441], ["O", 0.9505, 0.7995, 0.8735], ["Zr", 0.7011, 0.5823, 0.6592], ["N", 0.411, 0.3328, 0.5788], ["Zr", 0.3286, 0.0195, 0.7592], ["Zr", 0.0733, 0.528, 0.809], ["Zr", 0.1651, 0.7623, 0.7395], ["Zr", 0.3232, 0.1225, 0.8789], ["O", 0.2774, 0.9067, 0.964], ["O", 0.8494, 0.4466, 0.6464], ["N", 0.2572, 0.7078, 0.4986], ["N", 0.6562, 0.512, 0.8795], ["Zr", 0.5538, 0.7669, 0.7527], ["O", 0.2151, 0.0628, 0.6532], ["O", 0.8253, 0.5921, 0.7112], ["O", 0.7823, 0.9351, 0.6866], ["N", 0.4231, 0.6036, 0.8761], ["O", 0.4118, 0.3262, 0.8585], ["O", 0.567, 0.0098, 0.4862], ["Zr", 0.8263, 0.7481, 0.8256], ["Zr", 0.4708, 0.9829, 0.9483], ["Zr", 0.9933, 0.4973, 0.6904], ["O", 0.3579, 0.4155, 0.6725], ["O", 0.6851, 0.0808, 0.8355], ["Zr", 0.7794, 0.2078, 0.805], ["O", 0.0247, 0.2889, 0.9437], ["N", 0.8695, 0.3406, 0.7517], ["Zr", 0.8341, 0.4667, 0.8774], ["O", 0.0809, 0.3368, 0.696], ["O", 0.1643, 0.4273, 0.5579], ["O", 0.9384, 0.0199, 0.4927], ["O", 0.5395, 0.6991, 0.5465], ["O", 0.6854, 0.2188, 0.6683], ["Zr", 0.7474, 0.9834, 0.5008], ["Zr", 0.3852, 0.9626, 0.6549], ["Zr", 0.2458, 0.4761, 0.6182], ["O", 0.9088, 0.2578, 0.564], ["O", 0.7367, 0.1993, 0.4839], ["O", 0.858, 0.2902, 0.8629], ["Zr", 0.2804, 0.7283, 0.9362]]}, "definitions": "The barrier for holes is the channel's valence edge less the insulator's, and that for electrons is the insulator's conduction edge less the channel's. By our own rule, the glass's valence edge passes over one filled level for every 20 anions, which in oxides usually puts it 0.2 to 0.7 eV under the highest, and with nitrogen can put it further. Its conduction edge passes over up to as many empty levels that are spread over fewer than ten atoms.", "notes_on_the_results": {"why_null": "On silicon, melts by this potential put the conduction edges of Al₂O₃, AlN and ZrO₂ 0.9 to 1.7 eV below those from internal photoemission. Si₃Ge wasn't compared, but its faces are mostly silicon, so its barriers are left null too where the cations are mostly Al or mostly Zr."}, "run_times": ["r²SCAN and HSE06 on the channel's crystal in our DFT code (8 atoms): 120 s on 16 vCPUs (Intel Xeon).", "melt, quench and vibrations of the glass with PET-MAD, 6 runs (104 atoms): 971 to 1,063 s each on 4 vCPUs (Intel Xeon).", "r²SCAN relaxation of the glass in our DFT code, 6 runs (104 atoms): 170 to 737 s each on 16 vCPUs (AMD EPYC, Intel Xeon).", "levels of the glass in our DFT code, once with HSE06 and twice with dielectric-dependent PBE0, 6 runs (104 atoms): 196 to 288 s each on 16 vCPUs (AMD EPYC).", "melt and quench of the insulator on the channel with PET-MAD, 10 runs (217 atoms): 810 to 1,331 s each on 16 vCPUs (AMD EPYC, Intel Xeon).", "r²SCAN relaxation of the stack in our DFT code, 10 runs (217 atoms): 158 to 389 s each on 16 vCPUs (AMD EPYC, Intel Xeon)."]}